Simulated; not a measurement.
{"formula": "YMgNiCu", "space_group": "F-43m", "property": "optical response and colour of a metal", "method": {"name": "r²SCAN", "program": "dft", "known_error": "In our tests on 21 metals, its reflectance near 633 nm missed the measured one by 4 percentage points in the median, but by 19 to 28 in copper, TiN and AuAl₂, and in an earlier test by 38 in VN."}, "notes": ["The spectrum is that of independent particles, without local fields or spin–orbit coupling. The free electrons' damping isn't calculated, but taken as 0.1 eV. The transitions between bands are smeared by 0.1 eV, and their lifetimes, which would smooth peaks and dips, are left out.", "A reflectance is a flat surface's at normal incidence, and the colour is that of its mirror reflection in daylight. They and ε are means over polarisations. The film is free-standing and has that mean ε, and the sunlight is AM1.5G. The sphere is far smaller than the wavelength, and a value for a range is a mean over photon energy. The dip is the lowest clear local minimum from 390 to 750 nm, and its place is only rough.", "r²SCAN puts the filled d bands of Cu too high, so any transitions from them begin too low, in a true metal by some tenths of an eV.", "The lowest plasmon is taken as the first energy at which ε₁ rises through zero with an ε₂ under 2, or under 5 if that zero is sharp. The strongest peak of energy loss can lie far higher. Over 8 eV ε₁ often grazes zero, so the plasmon can be many eV wide, and another zero could have counted. Its energy hasn't been tested against measurement."], "values": {"unscreened_plasma_energy_of_free_electrons_eV": 5.73, "lowest_plasmon_eV": 12.71, "interband_onset_eV": null, "reflectance_percent": {"450 nm": 43, "550 nm": 67, "633 nm": 63, "650 nm": 63}, "permittivity_at_633_nm": {"ε1": -8.3, "ε2": 13}, "dip_in_reflectance": {"wavelength_nm": 410, "reflectance_percent": 29}, "interband_ε2": {"0.5 eV": 106, "0.75 eV": 26, "1 eV": 13, "1.25 eV": 12, "1.5 eV": 12, "2 eV": 12, "3 eV": 5.2, "5 eV": 7.8}, "plasmonic_quality_−ε1/ε2_at_633_nm": 0.66, "colour_CIELAB": {"L*": 84, "a*": -10, "b*": 19, "C*": 22}, "sunlight_absorbed_by_an_opaque_piece_percent": 32, "daylight_through_a_10_nm_film_percent": 39, "absorption_of_a_small_sphere_in_water_um2_per_um3": {"400 to 700 nm": 33, "700 to 1350 nm": 5.8}, "mean_interband_ε2_from_800_to_2500_nm": 25}, "structure": {"cell": {"a": 6.528}, "sites": [["Y", "4a", 0, 0, 0], ["Mg", "4b", 0.5, 0.5, 0.5], ["Ni", "4c", 0.25, 0.25, 0.25], ["Cu", "4d", 0.75, 0.75, 0.75]], "relaxed_in": "r²SCAN", "starting_structure": "a calculated one from the Alexandria database"}, "ground_state": {"method": "r²SCAN", "program": "dft", "energy_above_hull_meV_per_atom": 99, "magnetic_order": "none"}, "notes_on_the_results": {"notes": ["The mean ε₁ first rises through zero at 2.93 eV, but with an ε₂ of 4.9 that is too damped to count as a plasmon. With such a loss a zero counts only if its width is under a fifth of its energy, and this one's width is 0.86 eV. The lowest zero that is sharp, or has little loss, is the plasmon at 12.71 eV.", "Up to 8 eV, the mean ε₂ of the transitions between bands has a local peak of 8.0 at 3.6 eV. It is already over 1 at 0.3 eV, the lowest energy that is looked at, so no onset is given. A clear window, in which it stays under 1 just above the plasmon, is looked for only where the plasmon lies under 5 eV.", "Between 0.5 and 5 eV, a small sphere of it in water absorbs with its most prominent peak at 2.68 eV, where its cross-section for each volume is 62 μm² per μm³ and ε is −3.1 + 4.6i. The sphere's plasmon needs ε₁ near −3.5 and a small ε₂."]}, "run_times": {"this_property": ["r²SCAN single point with independent-particle optics (4 atoms, 1,024 k-points, 62 bands, k·p interpolation between the k-points): 20 s on 4 vCPUs (AMD EPYC)."]}}